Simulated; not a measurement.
{"formula": "Cu3Al2(SeO3)6", "space_group": "P2_1/c", "property": "relaxed structure and formation energy", "method": {"name": "r²SCAN", "program": "dft", "known_error": "On oxides and halides in our tests, it missed measured formation enthalpies by 0.07 eV per atom and volumes by 1% on average. Its competing phases and elements may have used any of our builds. Put on one zero, their energies agreed within 0.13 meV per atom in nine of ten, but about one magnetic run in fifty ended in another state."}, "notes": ["A learned potential took the relaxation's first steps, and DFT finished it. No distortion of lower symmetry was looked for, except any that an order of spins or orbitals brings, so the crystal may be unstable against one.", "The hull is built from a list of measured and predicted phases of these elements, in the same method. Most of those were relaxed by a learned potential and then loosely by DFT, which in a few left the potential's cell as it was.", "In our tests the cohesive energies of 22 transition metals missed by 0.4 eV per atom on average, and a compound carries its elements' errors in proportion.", "A label such as Cu1 counts that element's sites, in the structure's order.", "The formation energy is relative to fcc Cu, fcc Al, trigonal Se and O₂ molecules.", "Our list of phases has no other structure of this formula, so none was compared.", "r²SCAN binds monovalent Cu in oxides too weakly against divalent Cu and the metal, by about 0.1 eV for each Cu atom in our test against measurement. So it makes Cu₂O unstable against CuO and Cu, though the real one is stable.", "r²SCAN can choose the wrong magnetic order, or give one to a crystal that really has none."], "caution": "Some of these results are doubtful; see the notes after them.", "structure": {"cell": {"a": 12.123, "b": 8.118, "c": 7.57, "beta": 95.97}, "sites": [["Cu", "2a", 0, 0, 0], ["Cu", "4e", 0.1225, 0.1218, 0.3695], ["Al", "4e", 0.3256, 0.5054, 0.1357], ["Se", "4e", 0.1081, 0.6883, 0.1893], ["Se", "4e", 0.2901, 0.0985, 0.0512], ["Se", "4e", 0.4567, 0.7015, 0.8703], ["O", "4e", 0.0003, 0.2353, 0.9593], ["O", "4e", 0.0172, 0.5334, 0.2443], ["O", "4e", 0.1797, 0.0318, 0.1514], ["O", "4e", 0.1817, 0.594, 0.0409], ["O", "4e", 0.2502, 0.0242, 0.8455], ["O", "4e", 0.2533, 0.1943, 0.5181], ["O", "4e", 0.3689, 0.7226, 0.1999], ["O", "4e", 0.3835, 0.5317, 0.9192], ["O", "4e", 0.4454, 0.1103, 0.7464]], "relaxed_in": "r²SCAN", "before_relaxation": {"source": "a guess, made by putting other elements into another crystal's structure, and relaxing or resizing it with learned potentials", "space_group": "P2_1/c", "cell": {"a": 12.166, "b": 8.144, "c": 7.58, "beta": 96.26}, "sites": [["Cu", "2a", 0, 0, 0], ["Cu", "4e", 0.1221, 0.1183, 0.3786], ["Al", "4e", 0.3267, 0.5038, 0.1374], ["Se", "4e", 0.1098, 0.6891, 0.1924], ["Se", "4e", 0.2891, 0.097, 0.0534], ["Se", "4e", 0.456, 0.7007, 0.8722], ["O", "4e", 0.0008, 0.2325, 0.9536], ["O", "4e", 0.016, 0.5384, 0.2476], ["O", "4e", 0.1778, 0.0315, 0.1493], ["O", "4e", 0.1804, 0.5923, 0.042], ["O", "4e", 0.2513, 0.0265, 0.8453], ["O", "4e", 0.2546, 0.1949, 0.5217], ["O", "4e", 0.3676, 0.7206, 0.2034], ["O", "4e", 0.3817, 0.5319, 0.9197], ["O", "4e", 0.4485, 0.1083, 0.7471]]}}, "values": {"formation_energy_eV_per_atom": -1.233, "energy_above_hull_meV_per_atom": 0, "cohesive_energy_eV_per_atom": 4.17, "band_gap_eV": 1.14, "gap_is_direct": true, "least_direct_gap_eV": 1.14, "density_g_per_cm3": 4.51, "volume_Å3_per_atom": 12.78, "magnetic_order": "antiferromagnetic", "kind_of_order_is_decided_in_this_method": true, "net_moment_μB_per_formula_unit": 0.0, "dimensions_of_bonding": 3, "is_polar": false, "nearest_neighbours_Å": {"Se–O": 1.69, "Al–O": 1.85, "Cu–O": 1.93}, "neighbours": {"Cu1": "6 O (2 at 1.93, 2 at 1.99 and 2 at 2.37 Å) [CuO₆ octahedron, uneven bonds, angles 72 to 108°]", "Cu2": "5 O at 1.94 to 2.25 Å", "Al": "6 O at 1.85 to 2.01 Å [AlO₆ octahedron, angles 79 to 100°]", "Se1, Se2 and Se3": "3 O at 1.69 to 1.75 Å [SeO₃ trigonal pyramid]", "O1 and O2": "1 Se at 1.75 Å and 2 Cu at 1.93 to 2.05 Å", "O3": "1 Se at 1.69 Å and 2 Cu at 1.99 and 2.37 Å", "O4": "1 Se at 1.69 Å, 1 Al at 1.95 Å (Se–O–Al 116°) and 1 Cu at 2.25 Å", "O5, O7, O8 and O9": "1 Se at 1.69 to 1.72 Å and 1 Al at 1.85 to 1.93 Å (Se–O–Al 122 to 133°)", "O6": "1 Se at 1.75 Å, 1 Cu at 1.94 Å and 1 Al at 2.01 Å"}, "shortest_distances_of_other_pairs_Å": {"Cu–Cu": 3.18, "Cu–Al": 3.19}, "lowest_mixture_of_other_formulas": [{"formula": "CuAl2(SeO3)4", "space_group": "P2_1/c", "share_of_atoms": 0.655, "formation_energy_eV_per_atom": -1.457, "structure_is_by_analogy": true}, {"formula": "CuSeO3", "space_group": "Pbca", "share_of_atoms": 0.345, "formation_energy_eV_per_atom": -0.789, "structure_is_from": "the Materials Project"}], "energy_above_that_mixture_meV_per_atom": -6}, "notes_on_the_results": {"notes": ["Through its 6 O, Cu1 shares edges with 2 Cu, and corners with 2 Cu (Cu–O–Cu 129°) and 6 Se. Through its 5 O, Cu2 shares edges with 1 Cu, 1 Al and 1 Se, and corners with 1 Cu (Cu–O–Cu 129°) and 3 Se. Through its 6 O, Al shares an edge with 1 Cu, and corners with 6 Se. Through its 3 O, Se1 shares an edge with 1 Cu, and corners with 3 Cu and 1 Al. Through its 3 O, Se2 shares corners with 3 Cu and 2 Al. Through its 3 O, Se3 shares corners with 3 Al.", "The relaxed crystal is itself among the listed phases, one built by analogy with a form of Cu₃Ga₂Se₆O₁₈.", "The band gap is direct, at the zone-boundary point k = (0, 0.5, 0.5). Here k is in the reciprocal axes of the conventional cell.", "Without a U, the gap in r²SCAN of a compound with moments on an open d shell can be several times too narrow."]}, "run_times": {"relaxation_and_ground_state": ["The learned potential PET-MAD, first guess at the structure, which DFT may not use (58 atoms): 19 s on 4 vCPUs (AMD EPYC).", "r²SCAN single point, 26 runs: from 14 s (58 atoms, 30 k-points, light settings) to 3.3 min (116 atoms, 15 k-points, spin-polarised, light settings) on 16 vCPUs, summing to 23 min.", "r²SCAN relaxation, 2 runs (58 atoms, spin-polarised, 8 steps): 54 s (12 k-points) and 78 s (30 k-points) on 16 vCPUs (AMD EPYC).", "r²SCAN single point with band energies, 2 runs (58 atoms, 60 k-points, spin-polarised): 67 s (bands at 27 k-points) and 1.8 min (bands at 67 k-points) on 16 vCPUs (AMD EPYC).", "Together these used 7.6 vCPU-hours."]}}